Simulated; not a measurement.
{"formula": "Fe5Al8", "space_group": "I-43m", "property": "surface energy and work function", "of": {"face": "(2 1 1)", "terminations": ["FeAl, with 2 Al at 0.29 Å beneath it as cut", "Fe2Al2, with Al at 0.69 Å beneath it as cut"]}, "method": {"name": "r²SCAN on a slab", "program": "dft", "known_error": "In our r²SCAN tests on four faces of Fe and Ni, work functions were 0.25 to 1.0 eV too low, and Fe's mean surface energy matched measurement; other magnets' are untested."}, "notes": ["The slab was started in the crystal's magnetic order, and no other was tried at the face.", "The surface stress is rough: in our test on one face of a metal, it went from 0.8 to 1.9 N/m with the mesh and the thickness.", "The moments are sizes, for each element's outermost atoms, however deep those lie. Each is within a sphere whose radius is about 0.4 of its atom's shortest bond, so a change in that bond at the face changes the value by that alone.", "The cut parts a slightly buckled plane of atoms, and a face that ends in the whole plane can have very different values.", "The cut breaks 36.8 Fe–Al (2.53 to 2.84 Å), 16.8 Al–Al (2.62 to 2.63 Å) and 5.3 Fe–Fe (2.69 Å) bonds per nm², for the two new faces together.", "The slab's two sides differ, so its energy and stress are their means, and any pair of numbers is in the order of the terminations.", "The slab is bare and stoichiometric. A learned potential (PET-OMat) chose its cut and starting positions, from which r²SCAN relaxed it, with its middle held. A reconstruction may have been missed, and no other thickness was tried.", "The remaining notes are on the crystal's structure and ground state.", "r²SCAN puts the magnetic metals Cr, Fe and Co too low in energy beside many of their compounds, so one that has been made can seem unstable, most of all where that element is among its competing phases.", "r²SCAN can give a metal moments that are too large, or that the real one lacks, and can choose the wrong order."], "structure": {"cell": {"a": 8.81}, "sites": [["Fe", "8c", 0.1687, 0.1687, 0.1687], ["Fe", "12e", 0.3592, 0, 0], ["Al", "8c", 0.3945, 0.3945, 0.3945], ["Al", "24g", 0.1893, 0.1893, 0.4619]], "relaxed_in": "r²SCAN", "starting_structure": "a calculated one from the Materials Project", "slab": {"atoms": 156, "thickness_A": 10.8, "surface_cell": {"a": 12.46, "b": 15.26, "gamma": 90.0}}}, "values": {"mean_surface_energy_J_per_m2": 1.76, "work_function_eV": [4.39, 4.11], "mean_tensile_surface_stress_averaged_over_directions_N_per_m": 1.9, "outer_atoms_move_out_from_slab_middle_A": [{"Al": 0.11, "Fe": -0.33}, {"Fe": -0.1, "Al": -0.05}], "moment_within_spheres_of_topmost_atoms_μB": [{"Fe": 2.55}, {"Fe": 2.9}], "their_moment_within_spheres_in_the_crystal_μB": [{"Fe": 2.39}, {"Fe": 2.39}]}, "ground_state": {"method": "r²SCAN", "program": "dft", "energy_above_hull_meV_per_atom": 43, "magnetic_order": "antiferromagnetic"}, "notes_on_the_results": {"notes": ["Another cut of this face gives 1.72 J/m², as the mean of its two sides."]}, "run_times": {"this_property": ["The learned potential PET-OMat, first guess at the structure, which DFT may not use (52 atoms): 8 s on 4 vCPUs (Intel Xeon).", "The learned potential PET-OMat, screening and relaxations of candidate slabs, 6 runs: from 8 s (at most 96 atoms) to 4.1 min (at most 175 atoms, 4 faces) on 16 vCPUs (AMD EPYC), summing to 9.3 min.", "r²SCAN relaxation in a fixed cell, 3 runs (104 atoms, spin-polarised, cell with vacuum): from 39 min (15 k-points, 5 steps) to 1.9 h (25 k-points, 6 steps) on 16 vCPUs (AMD EPYC), summing to 3.8 h.", "r²SCAN relaxation in a fixed cell, 2 runs (156 atoms, 9 k-points, spin-polarised, cell with vacuum): 92 min (7 steps) and 3.3 h (13 steps) on 32 vCPUs (AMD EPYC).", "r²SCAN single point, 6 runs (spin-polarised): from 9.1 min (52 atoms, 380 k-points) to 3.5 h (156 atoms, 20 k-points, cell with vacuum) on 32 vCPUs (AMD EPYC), summing to 6.7 h.", "r²SCAN single point, 2 runs (52 atoms, spin-polarised): 4.2 min (392 k-points) and 33 min (385 k-points) on 16 vCPUs (AMD EPYC).", "Together these used 444 vCPU-hours.", "These runs were for 5 cuts of its faces together."]}}